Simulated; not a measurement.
{"title": "HF replacing OH on (*O)₃Zr(OH), on α-cristobalite SiO₂(101) with 4.9 single silanols per nm²", "sort": "exchange of an end group", "process": "chemical etching, by neutral molecules or atoms in a vacuum, with no ions, light or solvent", "equation": "(*O)₃Zr(OH) + HF(g) → (*O)₃ZrF + H₂O(g)", "notation": "A star marks an atom that is bound to the rest of the solid, a dot a dangling bond, and (g) one molecule or atom in the gas.", "surface": "α-cristobalite SiO₂(101) with 4.9 single silanols per nm². Zr took the place of the reacting Si atom.", "molecules": ["HF, hydrogen fluoride"], "series": [{"series": "A molecule breaks one of a surface atom's bonds (the proton's relay: none; the surface: α-cristobalite SiO₂(101) with 4.9 single silanols per nm²; the site: 1; the bond: to OH; the atom's end groups: (OH); the atom's bonds to the solid: 3; the reacting element: Zr)", "what_changes": "the etchant", "here": "HF"}, {"series": "A molecule breaks one of a surface atom's bonds (the etchant: HF; the surface: α-cristobalite SiO₂(101) with 4.9 single silanols per nm²; the site: 1; the bond: to OH; the atom's end groups: (OH); the atom's bonds to the solid: 3; the reacting element: Zr)", "what_changes": "the proton's relay", "here": "none"}, {"series": "A molecule breaks one of a surface atom's bonds (the etchant: HF; the proton's relay: none; the surface: α-cristobalite SiO₂(101) with 4.9 single silanols per nm²; the site: 1; the bond: to OH; the atom's end groups: (OH); the atom's bonds to the solid: 3)", "what_changes": "the reacting element", "here": "Zr"}], "method": {"slab": "The slab was cut from the bulk crystal, with two sheets of tetrahedra. Its lowest layers are held at the bulk's places, and their cut bonds are capped with H. Its top was annealed with the learned potential PET-MAD-S 1.6, and r²SCAN+rVV10 then chose among several forms. For this record DFT relaxed all but the 40 held atoms of the slab's 112 (ZrSi₃₁H₁₆O₆₄), in a periodic cell of 12.86 by 12.86 Å at 99° (1.63 nm²) that is 25 Å high. The cell's sides and the held atoms' places were set beforehand, with our DFT code, another plane-wave PAW code.", "dft": "Plane-wave PAW DFT in VASP 6.6.1, with a cutoff of 500 eV, the Γ point alone, Gaussian smearing of 0.01 eV and a dipole correction. Each gas is one molecule in a box, at the same cutoff. The PAW datasets are VASP's F_GW_new, H_GW, O_GW_new, Si and Zr_sv_GW, whose projectors are applied in real space on slabs. Structures were converged on r²SCAN+rVV10's own forces, to 0.03 eV/Å unless a doubt says otherwise, by our optimiser, in which a learned potential only chooses the next point. Each energy is then a single point from a fresh start, with its total moment held at a whole number. Where a closed shell on a slab had orbitals that polarise easily, or a narrow gap, a start with opposed moments was tried too, and a triplet if that won, if the gap was narrow or, in r²SCAN+rVV10, if one atom had filled and empty levels close together. A molecule with a small gap was tried at other total moments. Other methods began from r²SCAN+rVV10's moments, and on a slab kept an open shell's total. The lowest state is given, and that search can miss a lower one. The values in HSE06-D3(BJ), rev-vdW-DF2 and RPBE are such single points on r²SCAN+rVV10's structures, and not those methods' own minima or saddles. RPBE has no dispersion term, so can put a state that dispersion binds, as it does a large adsorbed molecule, far too high. Short launches in RPBE start each run, seed its spins, and print the charges of r²SCAN+rVV10's orbitals, which they then hold still. Their energies and forces, of which VASP can warn, aren't used. HSE06's exact exchange is on VASP's coarser grid (PRECFOCK = Fast), which by an estimate puts about 1% of such cases off by 0.02 to 0.05 eV, or over 10% of a small value.", "search": "Paths were searched with the potential PET-MAD (PET-MAD-S 1.6, learned from r²SCAN without spin), with D3(BJ) added. From 1 choice of reacting atoms it relaxed 155 poses with the bonds half made, tried to climb from 5 of them to saddles, and drove the bonds from 16 other starts, and found 17 paths, repeats included. 4 of the lowest paths were then tried in DFT. The record gives one that runs downhill from the gas if there is one, and otherwise the lowest, preferring those without side reactions. Each saddle has a negative curvature in DFT, and was followed down on both sides. A lower path, or another reaction altogether, may exist. Any barrier between the gas and the path's start wasn't searched for in DFT. Beside those counts, a second search from 23 new starts, with another learned potential, offered DFT two further paths. The path that is given came from it. The lowest product was also sought by a second search, from new starts. Adsorbed forms were then sought again, by 113 relaxations on PET-MAD, this time also keeping those in which a proton passes to a base. DFT relaxed 1 of the new forms.", "clusters": "A value “on a cluster” is the slab's in HSE06-D3(BJ), plus the named method's less HSE06-D3(BJ)'s on H5FO4Zr, which is cut from each structure around the reacting atoms, with H on its 3 cut bonds. A gas is its own cluster. Those runs are PySCF's, all-electron and scalar-relativistic (X2C), with density fitting and no counterpoise correction. The functionals are in x2c-TZVPPall with added diffuse functions, and the VV10 and rVV10 terms are evaluated on densities that were converged without them. CCSD(T) is on restricted Hartree–Fock orbitals in x2c-TZVPPall, with a frozen core, and without the empty natural orbitals that MP2 and HSE06 hardly fill. MP2 adds those orbitals and the step to x2c-QZVPPall with diffuse functions, without extrapolating. Whatever the cluster leaves out, such as most of a molecule's binding by dispersion, stays the hybrid's. As a test of the cut, the change from r²SCAN+rVV10 to HSE06-D3(BJ) in the reaction energy differs by 0.04 eV between cluster and slab, or 7% of that value. In six steps of deposition, ωB97M-V's values on a cluster lay a mean 0.07 eV (6%) from its values on the whole slab in our DFT code, mostly binding more, and 0.19 eV (25%) for one adsorption.", "zero_point_terms": "They are harmonic, from the vibrations of 8 atoms at and around the reacting bonds, with all the others held. DFT's are from central differences of 0.03 Å, which soften the turning of an X–H, so that a free H₂'s or HF's reads up to about 200i cm⁻¹. "}, "known_errors": ["Where 17 saddles from the same search were set against experiments, mostly for small molecules on silicon and metals, r²SCAN+rVV10's energy from the gas was off by 0.38 eV on average (70% of their mean size), and too low in 16. Against seven measured activation energies of eliminations from silanes, halodisilanes and germanes in the gas, r²SCAN+rVV10 with zero-point terms was off by 0.18 eV on average (8%), and missed our mark on the changes between like reactions (0.28 eV off, or about 100% of their mean size). On those molecules ωB97M-V (7%) and CCSD(T) (5%) met our marks. The highest step of one atom's removal didn't predict the measured activation energies of eight whole etches of Si and SiO₂, and missed our mark. Three of those, all by halogens or their atoms, had a stage for which no path to a stable product was found, and the other five were off by 0.8 eV on average (about 80%). These checks, and any counts of repeated searches, are from calculations in our DFT code, another code. The quickest 26 of 28 steps that were searched afresh in both codes had the same sort of outcome, though in one a search found only a part of the path. Their r²SCAN+rVV10 barriers and other energies differed by a mean 0.018 eV (under 2%), and by at most 0.05 eV but for two reaction energies (0.13 and 0.28 eV), whose searches probably found different products. The other 2 weren't compared.", "In a random 44 steps with a whole barrier, a harder search from another seed moved that by a mean 0.04 eV (3%), and lowered no highest saddle by over 0.05 eV, but in two it found only a barrier 0.3 or 0.5 eV (5 or 48%) higher. Of eight with a partial or stray path, it lowered one by 1.05 eV (75% of those barriers' mean). Of 11 with no barrier, it gave a saddle in one. ", "Energies are electronic ones, extrapolated to no smearing, with no zero-point, thermal or entropy terms and no spin–orbit coupling. They hold for this slab and coverage, and the slab's size wasn't varied for this case.", "A lower adsorbed form may still lie nearby. "], "doubts": ["Some of these results are doubtful; see the notes after them."], "reacting_bonds": {"mechanism_searched": "The reacting Zr atom gains F, and the O atom from which it parts gains H.", "site_and_mechanism": "directly", "bonds_to_form": ["Zr81–F113", "O105–H114"], "bonds_to_break": ["F113–H114", "Zr81–O105"]}, "outcome": "One saddle was found on the path. The step's largest rise is from the path's start to the products apart.", "values": [{"quantity": "barrier, for a later part of the step", "definition": "The energy of the saddle less that of the path's start.", "eV": {"r²SCAN+rVV10": 0.4, "CCSD(T) on a cluster": 0.42, "HSE06-D3(BJ)": 0.33, "rev-vdW-DF2": 0.36, "RPBE": 0.21, "ωB97M-V on a cluster": 0.41}, "agreement": "The slab's 3 methods with dispersion span 0.07 eV, or 18% of r²SCAN+rVV10's value.", "zero_point_term_to_add_eV": {"r²SCAN+rVV10": -0.02}}, {"quantity": "saddle's energy from the gas, for a later part of the step", "definition": "The energy of the saddle less that of the reactants apart. It's negative where the saddle lies below the gas's level.", "eV": {"r²SCAN+rVV10": -1.21, "CCSD(T) on a cluster": -1.13, "HSE06-D3(BJ)": -1.15, "rev-vdW-DF2": -1.11, "RPBE": -0.92, "ωB97M-V on a cluster": -1.18}, "agreement": "The slab's 3 methods with dispersion agree on the sign, and span 0.10 eV, or 8% of r²SCAN+rVV10's value. RPBE, without dispersion, has the same sign as r²SCAN+rVV10.", "zero_point_term_to_add_eV": {"r²SCAN+rVV10": 0.13}}, {"quantity": "reverse barrier, for a part of the step", "definition": "The energy of the saddle less that of the path's end.", "eV": {"r²SCAN+rVV10": 0.04, "CCSD(T) on a cluster": 0.04, "HSE06-D3(BJ)": 0.05, "rev-vdW-DF2": 0.06, "RPBE": 0.13, "ωB97M-V on a cluster": 0.03}, "agreement": "The slab's 3 methods with dispersion span 0.02 eV.", "zero_point_term_to_add_eV": {"r²SCAN+rVV10": 0.0}}, {"quantity": "largest rise", "definition": "Each method's own largest rise from one state to a later one, between the reactants and the products, among the states that it calculated. In r²SCAN+rVV10 it's from the path's start to the products apart.", "eV": {"r²SCAN+rVV10": 1.09, "CCSD(T) on a cluster": 1.06, "HSE06-D3(BJ)": 0.97, "rev-vdW-DF2": 0.97, "RPBE": 0.44, "ωB97M-V on a cluster": 1.06}, "agreement": "The slab's 3 methods with dispersion span 0.12 eV, or 11% of r²SCAN+rVV10's value.", "zero_point_term_to_add_eV": {"r²SCAN+rVV10": -0.12}}, {"quantity": "adsorption energy", "definition": "The energy of the adsorbed complex less that of the reactants apart. It's negative where the gas binds, before it reacts. Only places near the reacting sites were searched.", "eV": {"r²SCAN+rVV10": -0.72, "CCSD(T) on a cluster": -0.61, "HSE06-D3(BJ)": -0.69, "rev-vdW-DF2": -0.65, "RPBE": -0.51, "ωB97M-V on a cluster": -0.64}, "agreement": "The slab's 3 methods with dispersion agree on the sign, and span 0.07 eV, or 10% of r²SCAN+rVV10's value. RPBE, without dispersion, has the same sign as r²SCAN+rVV10.", "zero_point_term_to_add_eV": {"r²SCAN+rVV10": 0.08}}, {"quantity": "reaction energy", "definition": "The energy of the products apart less that of the reactants apart. It's negative where the step releases energy. The surface after was relaxed from this path's end, and may not be in its lowest form.", "eV": {"r²SCAN+rVV10": -0.51, "CCSD(T) on a cluster": -0.49, "HSE06-D3(BJ)": -0.52, "rev-vdW-DF2": -0.5, "RPBE": -0.69, "ωB97M-V on a cluster": -0.53}, "agreement": "The slab's 3 methods with dispersion agree on the sign, and span 0.02 eV, or 4% of r²SCAN+rVV10's value. RPBE, without dispersion, has the same sign as r²SCAN+rVV10.", "zero_point_term_to_add_eV": {"r²SCAN+rVV10": 0.02}}, {"quantity": "reaction energy before anything leaves", "definition": "The energy of the path's end less that of the reactants apart.", "eV": {"r²SCAN+rVV10": -1.25, "CCSD(T) on a cluster": -1.17, "HSE06-D3(BJ)": -1.2, "rev-vdW-DF2": -1.17, "RPBE": -1.05, "ωB97M-V on a cluster": -1.21}, "agreement": "The slab's 3 methods with dispersion agree on the sign, and span 0.08 eV, or 6% of r²SCAN+rVV10's value. RPBE, without dispersion, has the same sign as r²SCAN+rVV10.", "zero_point_term_to_add_eV": {"r²SCAN+rVV10": 0.13}}, {"quantity": "desorption energy of what leaves", "definition": "The energy of the products apart less that of the path's end. It includes the surface's relaxation afterwards, and no barrier to it was searched for.", "eV": {"r²SCAN+rVV10": 0.74, "CCSD(T) on a cluster": 0.68, "HSE06-D3(BJ)": 0.69, "rev-vdW-DF2": 0.68, "RPBE": 0.36, "ωB97M-V on a cluster": 0.68}, "agreement": "The slab's 3 methods with dispersion agree on the sign, and span 0.06 eV, or 8% of r²SCAN+rVV10's value. RPBE, without dispersion, has the same sign as r²SCAN+rVV10.", "zero_point_term_to_add_eV": {"r²SCAN+rVV10": -0.11}}], "notes": ["A separate search over sites and conformers found no product of this equation alone that lies more than 0.05 eV below this path's.", "No rate is given, since the barrier or the vibrations that were calculated don't support one."], "states": {"about": "All of these are r²SCAN+rVV10's, unless a key names another method. An atom's number is its place in the cell, and a bonded neighbour is any atom within about 1.3 times the sum of the covalent radii, which at a saddle can be a mere contact. Energies count from the surface before the step, with any arriving gas far away. An imaginary wavenumber is from DFT's curvature along a direction that the optimiser's model gave, so its size is roughly a lower limit. Stiff vibrations are the harmonic ones above 1300 cm⁻¹, of the atoms around the reacting bonds alone. A slab's gap and edges are those of the whole thin slab at its k-points, surface states and underside included, so they aren't the material's own. Where a molecule has no bound empty level, its LUMO is a state of its box. The dipole is the whole cell's, and is positive where its positive end is on top. Bader's charges are from VASP's smooth valence density, in basins that critic2 found, and in tests lay up to 0.23 e from those of our DFT code (about 6% of Si's, and 10% of H's). ", "in_order": [{"state": "the surface before the step", "is": "a minimum", "lengths_Å": {"Zr81–O105": 1.97}, "stiff_vibrations_per_cm": [3749], "bonded_neighbours_Å": {"Zr81": "O57 1.94, O78 1.95, O85 1.97, O105 1.97", "O105": "H109 0.97, Zr81 1.97"}, "bader_charges_e": {"Zr81": 2.63, "O105": -1.32}, "gap_eV": {"r²SCAN+rVV10": 6.32, "HSE06-D3(BJ)": 7.52}, "band_edges_from_the_vacuum_eV": {"r²SCAN+rVV10": {"highest_filled": -8.2, "lowest_empty": -1.87}, "HSE06-D3(BJ)": {"highest_filled": -9.06, "lowest_empty": -1.54}}, "dipole_e_Å": 0.0}, {"state": "the arriving gas", "is": "a molecule of HF", "lengths_Å": {"F113–H114": 0.92}, "stiff_vibrations_per_cm": [4055], "bonded_neighbours_Å": {"F113": "H114 0.92", "H114": "F113 0.92"}, "bader_charges_e": {"F113": -0.77, "H114": 0.77}, "homo_lumo_gap_eV": {"r²SCAN+rVV10": 9.72, "HSE06-D3(BJ)": 10.73}}, {"state": "the adsorbed complex", "is": "a minimum off the path, the lowest that was found with the gas whole, which may lie at another site", "energy_eV": -0.72, "lengths_Å": {"F113–H114": 1.0, "H114–O105": 1.44, "F113–H101": 1.85}, "stiff_vibrations_per_cm": [2606, 3822], "bonded_neighbours_Å": {"H101": "O97 0.97", "O105": "H109 0.96, Zr81 2.03", "F113": "H114 1.00", "H114": "F113 1.00"}, "bader_charges_e": {"H101": 0.69, "O105": -1.31, "F113": -0.82, "H114": 0.76, "sum over the atoms from the gas": -0.05}, "gap_eV": {"r²SCAN+rVV10": 5.95, "HSE06-D3(BJ)": 7.2}, "dipole_e_Å": 0.14}, {"state": "the path's start", "is": "a minimum", "energy_eV": -1.61, "lengths_Å": {"Zr81–F113": 1.97, "O105–H114": 0.96, "F113–H114": 2.26, "Zr81–O105": 2.23}, "stiff_vibrations_per_cm": [1612, 3045, 3813], "bonded_neighbours_Å": {"Zr81": "O85 1.95, O78 1.95, O57 2.03, O105 2.23, F113 1.97", "O105": "H114 0.96, H109 1.00, Zr81 2.23", "F113": "Zr81 1.97", "H114": "O105 0.96"}, "bader_charges_e": {"Zr81": 2.72, "O105": -1.38, "F113": -0.74, "H114": 0.69, "sum over the atoms from the gas": -0.05}, "gap_eV": {"r²SCAN+rVV10": 6.44, "HSE06-D3(BJ)": 7.39}, "dipole_e_Å": 0.25}, {"state": "the saddle", "is": "a saddle", "energy_eV": -1.21, "lengths_Å": {"Zr81–F113": 1.94, "O105–H114": 0.97, "F113–H114": 1.9, "Zr81–O105": 3.42}, "angles_deg": {"H114–F113–Zr81": 110, "O105–Zr81–F113": 51, "F113–H114–O105": 134, "Zr81–O105–H114": 65}, "stiff_vibrations_per_cm": [1662, 3588, 3739], "bonded_neighbours_Å": {"Zr81": "O85 1.92, O78 1.95, O57 1.96, F113 1.94", "O105": "H114 0.97, H109 0.97", "F113": "Zr81 1.94", "H114": "O105 0.97"}, "bader_charges_e": {"Zr81": 2.67, "O105": -1.31, "F113": -0.73, "H114": 0.66}, "gap_eV": {"r²SCAN+rVV10": 6.12, "HSE06-D3(BJ)": 7.41}, "dipole_e_Å": -0.09}, {"state": "the path's end", "is": "a minimum", "energy_eV": -1.25, "lengths_Å": {"Zr81–F113": 1.94, "O105–H114": 0.97, "F113–H114": 1.93, "Zr81–O105": 3.99}, "stiff_vibrations_per_cm": [1668, 3658, 3731], "bonded_neighbours_Å": {"Zr81": "O85 1.93, O78 1.94, O57 1.95, F113 1.94", "O105": "H114 0.97, H109 0.97", "F113": "Zr81 1.94", "H114": "O105 0.97"}, "bader_charges_e": {"Zr81": 2.67, "O105": -1.28, "F113": -0.73, "H114": 0.67}, "gap_eV": {"r²SCAN+rVV10": 6.15, "HSE06-D3(BJ)": 7.46}, "dipole_e_Å": -0.13}, {"state": "the surface after the step", "is": "a minimum", "lengths_Å": {"Zr81–F113": 1.92}, "bonded_neighbours_Å": {"Zr81": "F113 1.92, O85 1.94, O78 1.95, O57 1.95", "F113": "Zr81 1.92"}, "bader_charges_e": {"Zr81": 2.67, "F113": -0.71}, "gap_eV": {"r²SCAN+rVV10": 6.46, "HSE06-D3(BJ)": 7.65}, "band_edges_from_the_vacuum_eV": {"r²SCAN+rVV10": {"highest_filled": -8.23, "lowest_empty": -1.76}, "HSE06-D3(BJ)": {"highest_filled": -9.1, "lowest_empty": -1.46}}, "dipole_e_Å": -0.03}, {"state": "the leaving gas", "is": "a molecule of H₂O", "lengths_Å": {"O105–H114": 0.96}, "stiff_vibrations_per_cm": [1630, 3778, 3881], "bonded_neighbours_Å": {"O105": "H109 0.96, H114 0.96", "H114": "O105 0.96"}, "bader_charges_e": {"O105": -1.21, "H114": 0.6}, "homo_lumo_gap_eV": {"r²SCAN+rVV10": 7.2, "HSE06-D3(BJ)": 7.95}}]}, "structures": {"about": "Positions in Å of the reacting groups and the atoms that hold them, with the vacuum along +z. The minima and saddles are r²SCAN+rVV10's. The slab is periodic in its plane, so two bonded atoms may be printed a cell apart.", "the path's start": "O57 5.14 11.02 11.77; O78 3.37 13.25 12.49; Zr81 4.90 12.34 13.29; O85 6.46 13.46 12.94; O105 4.77 10.45 14.45; H109 4.93 9.48 14.24; F113 4.56 12.83 15.17; H114 4.65 10.58 15.40", "the saddle": "O57 5.14 10.88 11.78; O78 3.39 13.18 12.51; Zr81 4.99 12.27 13.15; O85 6.44 13.50 12.88; O105 3.28 9.94 14.99; H109 3.78 9.20 14.62; F113 5.09 11.90 15.06; H114 3.92 10.46 15.49", "the path's end": "O57 5.13 10.91 11.72; O78 3.40 13.24 12.48; Zr81 4.97 12.28 13.10; O85 6.46 13.50 12.91; O105 2.95 9.68 15.36; H109 3.44 9.01 14.85; F113 4.84 11.67 14.93; H114 3.64 10.31 15.61"}, "notes_on_the_results": {"doubts": ["At the path's start F113–H114 parted already. No saddle was located for that, and one may lie higher.", "One of the potential's lowest adsorbed complexes reacted as DFT relaxed it, by this step or another, so there may be a way with no barrier."]}, "run_times": ["search for the step's paths with the learned potential PET-MAD and D3(BJ) (114 atoms): 2,152 s on 16 vCPUs (AMD EPYC).", "starts for a second search with the learned potential PET-MAD and D3(BJ) (114 atoms): 168 s on 8 vCPUs (Intel Xeon).", "searches for saddles and their ends with a learned potential, and not DFT (114 atoms): 65 s on one shared H100.", "single points on a second search's paths with the learned potential PET-MAD and D3(BJ) (114 atoms): 234 s on 4 vCPUs (AMD EPYC).", "search for the lowest product with the learned potential PET-MAD and D3(BJ) (114 atoms): 329 s on 16 vCPUs (Intel Xeon).", "first guesses at the step's saddles with the learned potential PET-MAD and D3(BJ) (114 atoms): 290 s on 16 vCPUs (Intel Xeon).", "relaxations with a learned potential, and not DFT (111 atoms): 20 s on one shared H100.", "checks of the proposed structures with the learned potential PET-MAD and D3(BJ) (114 atoms): 59 s on 8 vCPUs (AMD EPYC).", "search for adsorbed complexes with the learned potential PET-MAD and D3(BJ) (114 atoms): 519 s on 16 vCPUs (Intel Xeon).", "single points of a molecule or a capped cluster in HSE06-D3(BJ), ωB97M-V, r²SCAN+rVV10, in a triple-zeta basis, in PySCF, 8 runs (2 to 11 atoms): 10 to 83 s each on 8 vCPUs (AMD EPYC, Intel Xeon).", "CCSD(T) of a molecule or a capped cluster in a triple-zeta basis, with MP2 in a quadruple-zeta one, in PySCF, 8 runs (2 to 11 atoms): 7 to 282 s each on 8 vCPUs (AMD EPYC, Intel Xeon)."]}